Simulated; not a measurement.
{"formula": "YTi2Co9", "space_group": "R-3m", "property": "plasma frequency and Fermi velocity", "method": {"name": "r²SCAN", "program": "The DFT code and BoltzTraP2 26.3.1", "known_error": "In our tests on 28 metals, its plasma frequencies missed the measured ones by 13% in the median and were mostly too high, most of all in the magnets Fe and FeSn, at 1.7 and 2.6 times the measured."}, "notes": ["BoltzTraP2 interpolated the bands from 1030 irreducible k-points. The sums over the Fermi surface are at 300 K, without spin–orbit coupling. The plasma frequency is Drude's, unscreened. All electrons are taken to have one mean free path λ, which isn't calculated. Correlations that make electrons heavier are left out.", "These are the figures of the magnetic order that is given, and can change much with that order.", "The remaining notes are on the crystal's structure and ground state.", "r²SCAN puts the magnetic metals Cr, Fe and Co too low in energy beside many of their compounds, so one that has been made can seem unstable, most of all where that element is among its competing phases.", "r²SCAN can give a metal moments that are too large, or that the real one lacks, and can choose the wrong order."], "values": {"plasma_frequency_eV": 2.81, "rms_fermi_velocity_1e5_m_per_s": 1.99, "resistivity_times_mean_free_path_1e-16_ohm_m2": 16.5, "lowest_plasma_frequency_eV": 2.75, "highest_plasma_frequency_eV": 2.94, "resistivity_times_mean_free_path_along_best_axis_1e-16_ohm_m2": 15.6, "resistivity_times_mean_free_path_along_worst_axis_1e-16_ohm_m2": 17.0, "spin_polarisation_of_current_percent": 64}, "structure": {"cell": {"a": 4.821, "c": 23.21}, "sites": [["Y", "3a", 0, 0, 0], ["Ti", "6c", 0, 0, 0.1433], ["Co", "3b", 0, 0, 0.5], ["Co", "6c", 0, 0, 0.3356], ["Co", "18h", 0.163, 0.837, 0.247]], "relaxed_in": "r²SCAN", "starting_structure": "a calculated one from the Alexandria database"}, "ground_state": {"method": "r²SCAN", "program": "dft", "energy_above_hull_meV_per_atom": 49, "magnetic_order": "ferrimagnetic"}, "notes_on_the_results": {"notes": ["The plasma frequency is 2.75 eV in the ab plane and 2.94 along c, with a root mean square of 2.81.", "The resistivity times λ is 17.0 × 10⁻¹⁶ Ω m² in the ab plane and 15.6 along c, with a harmonic mean of 16.5.", "The mean plasma frequency is 2.54 eV for the majority spin and 1.20 eV for the minority spin, which add in squares. In these sums the two spins have 0.25 and 0.74 states per eV and atom, with root-mean-square velocities of 3.58 and 0.98 × 10⁵ m/s. With one relaxation time, the current's spin polarisation is 64%, in favour of the majority spin."]}, "run_times": {"this_property": ["r²SCAN single point with band energies, 10 runs (12 atoms, 700 k-points, spin-polarised): from 57 s (bands at 58 k-points) to 94 s (bands at 343 k-points) on 16 vCPUs (AMD EPYC), summing to 13 min.", "BoltzTraP2, band interpolation and Boltzmann transport, 4 runs (12 atoms, 26 bands): from 6 s (58 irreducible k-points) to 15 s (1,030 irreducible k-points) on 4 vCPUs (AMD EPYC), summing to 34 s.", "Together these used 3.5 vCPU-hours."]}}